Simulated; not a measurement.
{"material": "PtSeTe on WSi₂N₄", "family": "stacked monolayers of unlike semiconductors", "design": {"first": "WSi2N4", "second": "PtSeTe"}, "what": "The band offsets of one monolayer on another. The barrier for an electron is the second sheet's conduction edge less the first's, and for a hole the first's valence edge less the second's. Where a sheet's two faces are of different elements, the one named last faces the other sheet. A polar sheet's free structure may be given either way up. No sheet's stability was tested. Structures are Cartesian, in Å.", "method": "Each free sheet is relaxed in r²SCAN+rVV10 within its structure type, after a rough relaxation in PBEsol. Its band edges against the vacuum are HSE06's, with r²SCAN's shift by spin–orbit coupling. A slightly strained common cell, relaxed in r²SCAN+rVV10, adds the dipole that joining makes. It stands for a twisted or incommensurate stack, on which the spacing and binding depend. The sheets' mixing of states and screening of each other are left out, as are excitons, and an alloy is one ordered cell. All is in VASP, without spin polarisation.", "check_against_measurements": {"summary": "No barrier for electrons was scored against a measurement in this family. Five between dichalcogenides of Mo, W or Pt were missed by 0.07 eV on average (Baranowski 2017, Li 2021, Catanzaro 2023, Zhao 2024, Zhang 2025). The one that was found for another sheet, from MoS₂ into BN, is converted from two measurements for holes that disagree (Xing 2020, Huberich 2026), and the calculation is 1.3 eV under their mean. The barrier for holes failed its check, mostly through doubtful measurements that it missed by up to 2.8 eV, as from WSe₂ into SnS₂ (Zribi 2019). It was 0.4 to 0.5 eV too small into BN from three dichalcogenides (Ulstrup 2019, Sushko 2020, Magorrian 2022), and 0.4 too large from MoSe₂ into PbI₂ (Xiao 2020). From WS₂ into GaS it is 0.97 eV, against 0.58 for stoichiometric GaS and 0.92 for a sulphur-poor film (Lu 2021). The least change below is a guess from those misses. No binding energy was checked.", "properties": {"barrier for electrons": {"bar": "unchecked", "least_change_taken_as_resolved": "0.6 eV"}}, "failed": {"barrier for holes": "an error in a change of 1.12 eV, against a bar of 0.35 and 1.07 for predicting no change, mostly through three doubtful measurements among nine"}}, "first": {"name": "WSi2N4", "formula": "WSi2N4", "structure_type": "seven planes, like MoSi₂N₄", "edges_against_the_facing_vacuum_eV": {"r2SCAN": {"valence": -5.199, "conduction": -2.913}, "HSE06": {"valence": -5.583, "conduction": -2.824}, "HSE06_with_spin_orbit_shift": {"valence": -5.598, "conduction": -2.868}}, "edges_in_this_cell's_zone": ["Γ", "K"], "gap_eV": 2.73, "least_direct_gap_eV": 2.76, "vacuum_rise_from_far_to_facing_side_eV": 0.0, "before_relaxing": {"symbols": ["N", "Si", "N", "W", "N", "Si", "N"], "cell": [[2.9484, 0.0, 0.0], [-1.4742, 2.553389, 0.0], [0.0, 0.0, 21.318539]], "positions": [[1.4742, 0.85113, 7.0], [0.0, 1.70226, 7.643982], [0.0, 1.70226, 9.463982], [0.0, 0.0, 10.659269], [0.0, 1.70226, 11.854557], [0.0, 1.70226, 13.674557], [1.4742, 0.85113, 14.318539]]}, "relaxed": {"symbols": ["N", "Si", "N", "W", "N", "Si", "N"], "cell": [[2.895136, 0.0, 0.0], [-1.447568, 2.507261, 0.0], [0.0, 0.0, 20.969224]], "positions": [[1.447568, 0.835754, 7.0], [0.0, 1.671507, 7.492922], [0.0, 1.671507, 9.227917], [0.0, -0.0, 10.484612], [0.0, 1.671507, 11.741307], [0.0, 1.671507, 13.476302], [1.447568, 0.835754, 13.969224]]}}, "second": {"name": "PtSeTe", "formula": "PtTeSe", "structure_type": "octahedra, like CdI₂", "edges_against_the_facing_vacuum_eV": {"r2SCAN": {"valence": -4.976, "conduction": -3.849}, "HSE06": {"valence": -5.115, "conduction": -3.682}, "HSE06_with_spin_orbit_shift": {"valence": -4.844, "conduction": -3.713}}, "edges_in_this_cell's_zone": ["Γ", "0.82 Å⁻¹ from Γ"], "gap_eV": 1.131, "least_direct_gap_eV": 1.656, "vacuum_rise_from_far_to_facing_side_eV": -0.883, "before_relaxing": {"symbols": ["Se", "Pt", "Te"], "cell": [[3.6608, 0.0, 0.0], [-1.8304, 3.170346, 0.0], [0.0, 0.0, 17.188142]], "positions": [[-0.0, 2.113564, 7.0], [0.0, 0.0, 8.444454], [1.8304, 1.056782, 10.188142]]}, "relaxed": {"symbols": ["Se", "Pt", "Te"], "cell": [[3.832608, 0.0, 0.0], [-1.916304, 3.319136, 0.0], [0.0, 0.0, 16.727501]], "positions": [[-0.0, 2.212757, 7.0], [-0.0, 0.0, 8.309944], [1.916304, 1.106379, 9.727501]]}}, "alignment": "type I, with both carriers lowest in PtSeTe", "barriers_from_first_into_second_eV": {"electron": -0.661, "hole": -0.938}, "stack": {"principal_strains": [[0.0004, 0.0004], [-0.0004, -0.0004]], "spacing_A": 3.595, "rigid_binding_meV_per_A2": 16.57, "rise_of_second_sheet_by_the_dipole_eV": 0.184, "before_relaxing": {"symbols": ["N", "Si", "N", "W", "N", "Si", "N", "N", "Si", "N", "W", "N", "Si", "N", "N", "Si", "N", "W", "N", "Si", "N", "N", "Si", "N", "W", "N", "Si", "N", "N", "Si", "N", "W", "N", "Si", "N", "N", "Si", "N", "W", "N", "Si", "N", "N", "Si", "N", "W", "N", "Si", "N", "Se", "Pt", "Te", "Se", "Pt", "Te", "Se", "Pt", "Te", "Se", "Pt", "Te"], "cell": [[7.662513, 0.0, 0.0], [3.831256, 6.635931, 0.0], [0.0, 0.0, 26.981725]], "positions": [[8.209835, 6.003938, 7.0], [7.662513, 4.423954, 7.492922], [7.662513, 4.423954, 9.227917], [9.30448, 4.739951, 10.484612], [7.662513, 4.423954, 11.741307], [7.662513, 4.423954, 13.476302], [8.209835, 6.003938, 13.969224], [6.020545, 4.107957, 7.0], [5.473224, 2.527974, 7.492922], [5.473224, 2.527974, 9.227917], [7.115191, 2.843971, 10.484612], [5.473224, 2.527974, 11.741307], [5.473224, 2.527974, 13.476302], [6.020545, 4.107957, 13.969224], [3.831256, 2.211977, 7.0], [3.283934, 0.631994, 7.492922], [3.283934, 0.631994, 9.227917], [4.925901, 0.94799, 10.484612], [3.283934, 0.631994, 11.741307], [3.283934, 0.631994, 13.476302], [3.831256, 2.211977, 13.969224], [1.641967, 0.315997, 7.0], [4.925901, 5.371944, 7.492922], [4.925901, 5.371944, 9.227917], [6.567868, 5.687941, 10.484612], [4.925901, 5.371944, 11.741307], [4.925901, 5.371944, 13.476302], [1.641967, 0.315997, 13.969224], [3.283934, 5.055948, 7.0], [2.736612, 3.475964, 7.492922], [2.736612, 3.475964, 9.227917], [4.378579, 3.791961, 10.484612], [2.736612, 3.475964, 11.741307], [2.736612, 3.475964, 13.476302], [3.283934, 5.055948, 13.969224], [8.757157, 3.159967, 7.0], [8.209836, 1.579984, 7.492922], [8.209836, 1.579984, 9.227917], [2.189289, 1.89598, 10.484612], [8.209836, 1.579984, 11.741307], [8.209836, 1.579984, 13.476302], [8.757157, 3.159967, 13.969224], [6.567868, 1.263987, 7.0], [9.851803, 6.319935, 7.492922], [9.851803, 6.319935, 9.227917], [0.0, 0.0, 10.484612], [9.851803, 6.319935, 11.741307], [9.851803, 6.319935, 13.476302], [6.567868, 1.263987, 13.969224], [4.141256, 2.381977, 19.981725], [2.225628, 3.487966, 18.671781], [2.225629, 1.275988, 17.254224], [7.972513, 2.381977, 19.981725], [6.056885, 3.487966, 18.671781], [6.056885, 1.275988, 17.254224], [6.056884, 5.699943, 19.981725], [0.31, 0.17, 18.671781], [4.141257, 4.593954, 17.254224], [9.888141, 5.699943, 19.981725], [4.141257, 0.17, 18.671781], [7.972513, 4.593954, 17.254224]]}, "relaxed": {"symbols": ["N", "Si", "N", "W", "N", "Si", "N", "N", "Si", "N", "W", "N", "Si", "N", "N", "Si", "N", "W", "N", "Si", "N", "N", "Si", "N", "W", "N", "Si", "N", "N", "Si", "N", "W", "N", "Si", "N", "N", "Si", "N", "W", "N", "Si", "N", "N", "Si", "N", "W", "N", "Si", "N", "Se", "Pt", "Te", "Se", "Pt", "Te", "Se", "Pt", "Te", "Se", "Pt", "Te"], "cell": [[7.662513, 0.0, 0.0], [3.831256, 6.635931, 0.0], [0.0, 0.0, 27.28829]], "positions": [[8.210072, 6.003716, 7.000268], [7.662496, 4.423941, 7.490435], [7.662501, 4.423976, 9.226264], [9.304387, 4.73994, 10.482909], [7.662663, 4.42404, 11.741196], [7.66287, 4.424147, 13.476491], [8.21028, 6.005718, 13.967384], [6.020574, 4.108313, 7.000281], [5.473215, 2.528442, 7.490962], [5.473251, 2.528257, 9.226608], [7.115283, 2.844103, 10.482992], [5.473144, 2.528038, 11.740138], [5.473776, 2.528067, 13.473969], [6.020448, 4.107546, 13.96877], [3.831232, 2.211999, 7.0], [3.284345, 0.63174, 7.490928], [3.284169, 0.63182, 9.226548], [4.925977, 0.948138, 10.48275], [3.283704, 0.63238, 11.740531], [3.283783, 0.632178, 13.474787], [3.831871, 2.212541, 13.968359], [1.642063, 0.316281, 7.000043], [4.926058, 5.372228, 7.490665], [4.925642, 5.372012, 9.226498], [6.567943, 5.687879, 10.483108], [4.926013, 5.371629, 11.740053], [4.925049, 5.371179, 13.474125], [1.640953, 0.314264, 13.96535], [3.284097, 5.055721, 7.000029], [2.736179, 3.475718, 7.490947], [2.736358, 3.475827, 9.226562], [4.378464, 3.791991, 10.482752], [2.736846, 3.475875, 11.74031], [2.736442, 3.476045, 13.474186], [3.281812, 5.057101, 13.964214], [8.756805, 3.159868, 7.00028], [8.20949, 1.579966, 7.490647], [8.209882, 1.579699, 9.226436], [2.189382, 1.89586, 10.482649], [8.210265, 1.580237, 11.739296], [8.210668, 1.579497, 13.472785], [8.757806, 3.158942, 13.967966], [6.567549, 1.263977, 7.000027], [9.851973, 6.319633, 7.490618], [9.852013, 6.320143, 9.226388], [3.4e-05, -2.2e-05, 10.483016], [9.851526, 6.319832, 11.739118], [9.851627, 6.320882, 13.472468], [6.569729, 1.264068, 13.961036], [4.141519, 2.382073, 20.288256], [2.225151, 3.487734, 18.978657], [2.225816, 1.277067, 17.560962], [7.973806, 2.381732, 20.288221], [6.056293, 3.48792, 18.979964], [6.054554, 1.27571, 17.562645], [6.056674, 5.69975, 20.28808], [0.309696, 0.169869, 18.978696], [4.143676, 4.592695, 17.561268], [9.888441, 5.700488, 20.28829], [4.140726, 0.169994, 18.97946], [7.971511, 4.593584, 17.560363]]}}, "run_times": ["r²SCAN+rVV10 relaxation of a free sheet in VASP, on 11×11 k-points (7 atoms): 219 s on 16 vCPUs (AMD EPYC).", "r²SCAN and HSE06 bands of a free sheet in VASP, on 18×18 k-points (7 atoms): 476 s on 16 vCPUs (Intel Xeon).", "r²SCAN bands of a free sheet with spin–orbit coupling in VASP, on 36×36 k-points (7 atoms): 925 s on 16 vCPUs (AMD EPYC).", "r²SCAN+rVV10 relaxation of a free sheet in VASP, on 8×8 k-points (3 atoms): 278 s on 16 vCPUs (AMD EPYC).", "r²SCAN and HSE06 bands of a free sheet in VASP, on 12×12 k-points (3 atoms): 87 s on 16 vCPUs (Intel Xeon).", "r²SCAN bands of a free sheet with spin–orbit coupling in VASP, on 24×24 k-points (3 atoms): 518 s on 16 vCPUs (AMD EPYC).", "r²SCAN+rVV10 search for the stack's spacing in VASP, on 3×3 k-points (61 atoms): 2,243 s on 16 vCPUs (AMD EPYC).", "r²SCAN+rVV10 relaxation of the stack in VASP, on 3×3 k-points (61 atoms): 1,260 s on 16 vCPUs (AMD EPYC).", "r²SCAN+rVV10 energy and dipole of the stack in VASP, on 3×3 k-points (61 atoms): 490 s on 16 vCPUs (Intel Xeon).", "r²SCAN+rVV10 energy and dipole of the stack's lower sheet in VASP, on 3×3 k-points (49 atoms): 614 s on 16 vCPUs (AMD EPYC).", "r²SCAN+rVV10 energy and dipole of the stack's upper sheet in VASP, on 3×3 k-points (12 atoms): 245 s on 16 vCPUs (Intel Xeon)."]}